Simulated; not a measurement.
{"formula": "AgBi5Te8", "space_group": "F-43m", "property": "orbital make-up of the electronic states", "method": {"name": "r²SCAN+rVV10, with Löwdin's projections of the states", "program": "our DFT code", "known_error": "In our tests on 61 crystals, our DFT code and VASP agreed within 0.05 eV on a centre and 1 point on a share nine times in ten, but another choice of orbitals often changes a share by 10 to 60% of itself, and typically moves a centre by 0.1 eV, or by 0.3 for an early metal's d and 0.7 for a metal's p."}, "notes": ["Our DFT code projects the states on free atoms' orbitals, made orthogonal by Löwdin's method, and our own script averages over energy, so counts and shares are approximate.", "A shell's centre is the mean energy of the middle 80% of its filled states, over all its element's atoms, and its marks are the means around their 10% and 90% points. Its count includes its share of the bonds, so a formally empty shell has one too.", "Energies are from the valence-band top, and states are counted down to −12 eV, or −17 for Bi 6s, Bi 6p, Te 5s and Te 5p. A shell may have gaps between its marks, so its centre is a mean and needn't be a level. Weight in a distant band can pull a mark far out, and the centre too.", "The shares of the highest filled and the lowest empty state are means over any states that are degenerate with them. Those within 0.3 eV can differ, since a flatter band nearby can outweigh that state.", "The rest of the states lies in shells that aren't named, such as most elements' outer s, or in no orbital, as between the atoms. Most metals' empty p shells aren't projected on, so their neighbours' counts and shares take in part of that weight.", "These states are calculated without spin–orbit coupling, which would split Bi 6p and Te 5p, and could mix or swap the make-up of the band edges.", "The remaining notes are on the crystal's structure and ground state.", "The ground state's two gaps alone don't show whether spin–orbit coupling has inverted the bands.", "r²SCAN+rVV10 puts Cu's and Ag's filled d levels too high, so such a compound's gap is typically 0.6 to 1.1 eV too narrow, and can close.", "With spin–orbit coupling a gap in r²SCAN+rVV10 is usually too narrow, unless the bands are inverted, so it needn't be nearer the real one than the gap without."], "structure": {"cell": {"a": 12.811}, "sites": [["Ag", "4a", 0, 0, 0], ["Bi", "4c", 0.25, 0.25, 0.25], ["Bi", "16e", 0.6308, 0.6308, 0.6308], ["Te", "16e", 0.3843, 0.3843, 0.3843], ["Te", "16e", 0.8728, 0.8728, 0.8728]], "relaxed_in": "r²SCAN+rVV10", "starting_structure": "a calculated one from the Alexandria database"}, "values": {"filled_shells": {"Ag 4d": {"electrons_per_atom": 9.9, "centre_eV": -3.74, "lower_mark_eV": -4.3, "upper_mark_eV": -2.3}, "Bi 6s": {"electrons_per_atom": 2.0, "centre_eV": -10.59, "lower_mark_eV": -12.6, "upper_mark_eV": -4.1}, "Bi 6p": {"electrons_per_atom": 2.5, "centre_eV": null, "lower_mark_eV": null, "upper_mark_eV": -1.6}, "Te 5s": {"electrons_per_atom": 1.9, "centre_eV": -10.5, "lower_mark_eV": -12.2, "upper_mark_eV": -7.6}, "Te 5p": {"electrons_per_atom": 4.4, "centre_eV": -1.95, "lower_mark_eV": -4.5, "upper_mark_eV": -0.4}}, "shares_within_0.3_eV_of_the_valence_band_top_percent": {"Te 5p": 84, "Bi 6s": 10, "Bi 6p": 2, "Ag 4d": 2, "Te 5s": 1, "the rest": 2}, "shares_within_0.3_eV_of_the_conduction_band_bottom_percent": {"Bi 6p": 58, "Te 5p": 22, "Te 5s": 10, "Bi 6s": 1, "the rest": 8}, "shares_of_the_highest_filled_state_percent": {"Te 5p": 87, "Bi 6s": 10, "Bi 6p": 1, "the rest": 1}, "shares_of_the_lowest_empty_state_percent": {"Bi 6p": 65, "Te 5p": 16, "Te 5s": 11, "Bi 6s": 1, "the rest": 6}}, "ground_state": {"method": "r²SCAN+rVV10", "program": "our DFT code", "energy_above_hull_meV_per_atom": 90, "magnetic_order": "none"}, "notes_on_the_results": {"notes": ["Part of Bi 6p lies far down, among the s bands, which pull its lower mark down to −8.8 eV, and can pull its centre too, which comes out at −3.42 eV, so neither is given as a value."]}, "run_times": {"this_property": ["Our DFT code, r²SCAN+rVV10 single point with density of states (14 atoms, 4×4×4 k-mesh, 8×8×8 k-mesh for the density of states): 33 s on 16 vCPUs (AMD EPYC)."]}}